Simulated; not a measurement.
{"formula": "TiRu3Be8", "space_group": "P3m1", "property": "plasma frequency and Fermi velocity", "method": {"name": "r²SCAN", "program": "The DFT code and BoltzTraP2 26.3.1", "known_error": "In our tests on 28 metals, its plasma frequencies missed the measured ones by 13% in the median and were mostly too high, most of all in the magnets Fe and FeSn, at 1.7 and 2.6 times the measured."}, "notes": ["BoltzTraP2 interpolated the bands from 238 irreducible k-points. The sums over the Fermi surface are at 300 K, without spin–orbit coupling. The plasma frequency is Drude's, unscreened. All electrons are taken to have one mean free path λ, which isn't calculated. Correlations that make electrons heavier are left out."], "values": {"plasma_frequency_eV": 3.19, "rms_fermi_velocity_1e5_m_per_s": 3.1, "resistivity_times_mean_free_path_1e-16_ohm_m2": 15.6, "lowest_plasma_frequency_eV": 2.39, "highest_plasma_frequency_eV": 3.53, "resistivity_times_mean_free_path_along_best_axis_1e-16_ohm_m2": 12.9, "resistivity_times_mean_free_path_along_worst_axis_1e-16_ohm_m2": 26.5}, "structure": {"cell": {"a": 4.34, "c": 7.11}, "sites": [["Ti", "1a", 0, 0, 0], ["Ru", "1a", 0, 0, 0.363], ["Ru", "1b", "1/3", "2/3", 0.4972], ["Ru", "1b", "1/3", "2/3", 0.8778], ["Be", "1c", "2/3", "1/3", 0.4335], ["Be", "1c", "2/3", "1/3", 0.931], ["Be", "3d", 0.4961, 0.5039, 0.1924], ["Be", "3d", 0.8347, 0.1653, 0.6775]], "relaxed_in": "r²SCAN", "starting_structure": "a calculated one from the Alexandria database"}, "ground_state": {"method": "r²SCAN", "program": "dft", "energy_above_hull_meV_per_atom": 43, "magnetic_order": "none"}, "notes_on_the_results": {"notes": ["The plasma frequency is 3.53 eV in the ab plane and 2.39 along c, with a root mean square of 3.19. On their own k-mesh, these sums have 0.39 states per eV and atom at the Fermi level.", "The resistivity times λ is 12.9 × 10⁻¹⁶ Ω m² in the ab plane and 26.5 along c, with a harmonic mean of 15.6."]}, "run_times": {"this_property": ["r²SCAN single point with band energies (12 atoms, 450 k-points, bands at 82 k-points): 20 s on 4 vCPUs (Intel Xeon).", "r²SCAN single point with band energies, 2 runs (12 atoms, 450 k-points): 11 s (bands at 320 k-points) and 13 s (bands at 238 k-points) on 16 vCPUs.", "BoltzTraP2, band interpolation and Boltzmann transport, 2 runs (12 atoms, 4 bands): 3 s (82 irreducible k-points) and 3 s (238 irreducible k-points) on 4 vCPUs (Intel Xeon).", "Together these used 8.1 vCPU-minutes."]}}